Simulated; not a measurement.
{"defect": "a dangling bond on Si, backed by two Si and one Ge (a model of the Pb1 centre)", "passivant": "Sb in place of the Si", "place": "1.0 Å into the Si₀.₇₅Ge₀.₂₅ from interface 1, strained Si₀.₇₅Ge₀.₂₅(001) under SiO₂", "stack": "SiO₂ on strained Si₀.₇₅Ge₀.₂₅(001)", "series": ["one dangling bond's passivants (at H109, a dangling bond on Si, backed by two Si and one Ge (a model of the Pb1 centre)) in a stack of SiO₂ on strained Si₀.₇₅Ge₀.₂₅(001), by the passivant", "Sb in place of the Si on the dangling bonds in a stack of SiO₂ on strained Si₀.₇₅Ge₀.₂₅(001)"], "model": "The clean cell has 208 atoms and is 10.9 × 10.9 Å in the plane. It repeats 18 Å of Si₀.₇₅Ge₀.₂₅ and 12 Å of amorphous SiO₂, with no vacuum. In the plane the Si₀.₇₅Ge₀.₂₅ has r²SCAN's lattice constant of Si (a = 5.444 Å). The alloy is ordered, but its atoms that bond to the film's anions are all Si, and so are those that bear H. Its band edges are those of a 16-atom cell of another order, which in r²SCAN lay within 0.06 eV (about 10% of the gap) of the mean of six random 64-atom ones. The film is one small, fully bonded network of about 2.2 g/cm³, which stands in for the glass. The channel's atoms with one, two and three bonds to O number 2, 5 and 2 at interface 1, and 2, 5 and 0 at interface 2. The cell has the bonds of a model of SiO₂ on Si(001). That is one of 48 networks that were annealed by switching bonds under a model of springs, with six H atoms on chosen sorts of site. The learned potential PET-MAD relaxed the lowest, and r²SCAN chose among eight for a low energy, a clean gap, a small field in the channel and a usual density. The cell was aged until 47 anneals and pushes with PET-MAD proposed nothing that r²SCAN put 0.01 eV lower. r²SCAN then relaxed its atoms and its period. A real interface has many local structures, and this is only one. The disorder of so small a cell leaves a built-in field of about 0.5 V/nm in the film, in HSE06, which shifts its levels with depth. The alloy's order has two planes of pure Si and two of half Ge in turn, which a trend with depth will follow. The three planes beside interface 2 have no Ge.", "method": "Plane-wave PAW DFT in our DFT code, with waves that fade out about a cutoff of 510 eV and end at 561, the one k-point (¼, ¼, ¼) and 0.01 eV of Gaussian smearing. The meta-GGA r²SCAN and the screened hybrid HSE06 each relaxed all the atoms, at a fixed lattice. The learned potential PET-MAD, which knows no charge, relaxed 12 starts of the bare defect and 16 with the passivant, and proposed their forms. Rough neutral single points, and then the relaxed states' orbitals, suggested which charges could be stable with the Fermi level between about -1.6 and 2.5 eV on HSE06's scale below. No charge past ±4 was tried, nor past ±2 in a cell that differs from the clean one only by an O atom or an added H. r²SCAN relaxed the likeliest forms, and any that were built by rule, with the charge +1, 0 or −1 when bare and +2 or 0 with the passivant. HSE06 relaxed the lowest of them, and further starts. Each charge's lowest state was then solved again with a free spin and a search for lower electronic states. A charge counts only if it stays at the defect, and its periodic images are removed by this study's own solution of Komsa and Pasquarello's model for layered dielectrics. The single points are only of the charges that HSE06 holds. So small a cell can't show a shallow level. A layer's band edges are calculated apart, in the same functional on a k-mesh, and lined up by the potential at its inner atoms. They are the bulk material's, and lack a thin layer's confinement, though a monolayer's are those of the lone sheet. A crystal's have r²SCAN's shift from spin–orbit coupling, which nothing else has, and a glass's lie in the tails of its bands. No energy has vibrations or temperature.", "known_errors": "Against 10 measured activation energies of H₂'s reaction with dangling bonds and of the H's loss, with zero-point terms, HSE06 was 0.35 eV off on average (16% of their size). That missed our marks, but beat predicting no change between like cases. The others' mean misses were: HISS 0.36 eV (17%), r²SCAN 0.39 eV (18%). At the Si and Ge of a channel, its barriers counted from H₂ in the gas were on average 0.33 eV too low (21%), and its energies to free an H atom 0.48 eV too high (18%). Some of the measured barriers count from H₂ dissolved in the oxide, which could move that first error by 0.1 eV (6%) either way. Those are all in Si, SiGe, SiC or SiO₂, and no other material's, passivant's or step's energy was checked. r²SCAN's anharmonic X–H stretches were on average 2.6% from 12 measured ones, some of them on free surfaces. That failed our check, as it did no better between like cases than predicting no change. Against 10 measured levels of dangling bonds at Si and SiC under SiO₂, HSE06 was 0.58 eV off on average (28% of the gap). That failed our check, as it did no better between like cases than predicting no change. On Si its +1/0 levels were on average 0.31 eV too low (28%), and its 0/−1 levels 0.13 eV too high (12%). On SiC those of a C adatom over a second-layer C, which may not be the measured centre, were 2.01 eV too high (62%). Against 46 measured levels of main-group defects in bulk crystals, placed in the middle of such stacks' channels, HSE06 gave a value for 43, and was 0.13 eV off on average (7% of the gap). That missed our marks, but beat predicting no change between like cases. Against 24 measured levels of transition metals placed likewise, HSE06 was 0.18 eV off on average (13% of the gap). That passed our check. Against 9 measured levels in insulators, which are less surely assigned, HSE06 gave a value for 7, and was 0.54 eV off on average (8% of the insulator's calculated gap), mostly too low. That missed our marks, but beat predicting no change between like cases. Against 36 measured valence offsets at insulators, HSE06 was 0.73 eV off on average (36% of their size), mostly too low. That missed our marks, but beat predicting no change between like cases. HSE06's isotropic hyperfine couplings were a median of 22% from 9 measured ones. That missed our marks, but beat predicting no change between like cases. A 4×4 k-mesh moved r²SCAN's formation energies of seven defects by up to 0.03 eV (about 1%) in a stack on Si that is 12 Å wide, and a Si vacancy's by 0.18 eV (about 5%) in one of 11 Å. The search for forms had one round unless the method says two, and it can miss a lower one, above all in a glass. After one round, a harder search put some charge over 0.1 eV lower in r²SCAN in 18 of 70 random defects, by 0.55 eV on average (19% of those formation energies) and up to 1.3. After two, a third round did so in 8 of 50 others, by 0.47 eV on average (23% of those formation energies) and up to 1.0. A state with fewer than two unpaired electrons had our DFT code's light search for lower electronic states, and its standard one lowered none of 180 such states. In 139 defects, VASP's r²SCAN levels on the same structures differed by 0.02 eV on average (0.8% of the first layer's HSE06 gap). In 73 cases drawn at random, a wider search from another seed found a passivated form over 0.1 eV lower in r²SCAN for 21, by up to 3.44 eV (74% of its binding energy). In 69 cases, VASP's r²SCAN binding energy on the same structures differed by 0.03 eV on average (0.5%).", "notes": ["Bare: At a level outside the gap of Si₀.₇₅Ge₀.₂₅, one of the two charges would in time give its carrier to those bands. It stays at the defect here, since this thin cell's gap is wider or its own atoms hold it.", "With the passivant: Other charges were tried only in r²SCAN, which gave none that HSE06 took up. This cell can't show a shallow level."], "conventions": "Edges, levels and orbitals count from each functional's own valence edge of Si₀.₇₅Ge₀.₂₅, where that layer comes nearest to the bare defect. A built-in field makes that edge vary with depth, which moves any energy that changes the charge. A binding energy is what it takes to remove the passivant, and a reaction energy is negative where passivation gives energy off. A solid element has its r²SCAN structure, a dense k-mesh, and no spin unless it's Cr, Mn, Fe, Co or Ni. An energy at an edge or at mid-gap has the Fermi level there in Si₀.₇₅Ge₀.₂₅, and each defect in its lowest held charge. Atoms keep their numbers in the clean stack, added ones follow those, and z runs across the layers. Each near atom is at its periodic image nearest the defect, so a bond may cross the cell's edge. An IAO charge is an atom's charge in our DFT code's intrinsic atomic orbitals.", "band_edges_eV": {"HSE06": {"Si₀.₇₅Ge₀.₂₅": {"valence": 0.0, "conduction": 0.91}, "amorphous SiO₂": {"valence": -3.74, "conduction": 3.73}}, "HISS": {"Si₀.₇₅Ge₀.₂₅": {"valence": 0.0, "conduction": 1.17}, "amorphous SiO₂": {"valence": -4.27, "conduction": 4.28}}, "TASK": {"Si₀.₇₅Ge₀.₂₅": {"valence": 0.0, "conduction": 0.84}, "amorphous SiO₂": {"valence": -3.57, "conduction": 4.93}}, "r²SCAN": {"Si₀.₇₅Ge₀.₂₅": {"valence": 0.0, "conduction": 0.57}, "amorphous SiO₂": {"valence": -3.14, "conduction": 3.22}}, "G₀W₀ from HSE06, in the bulk crystal, on HSE06's scale, with no like correction to the defect's levels": {"known_error": "G₀W₀'s edges aren't shown to be better than the hybrids'. It has no vertex terms or vibrations, its gap of Si is 1.41 eV, or 26% over the 1.12 measured at room temperature, and a start from r²SCAN made seven crystals' gaps 6 to 15% narrower.", "Si₀.₇₅Ge₀.₂₅": {"valence": -0.55, "conduction": 0.63}}}, "reaction_energy_at_mid-gap_eV": {"exchanging atoms with rhombohedral Sb and Si": {"HSE06": -0.74, "HISS": -0.81, "r²SCAN": -0.71}}, "effect on the gap of Si₀.₇₅Ge₀.₂₅": {"bare, it has a deep level in the gap; with the passivant, it is neutral across the gap": ["HSE06", "HISS", "r²SCAN"]}, "lowest_held_charges_as_the_Fermi_level_rises_through_that_gap": {"bare": {"HSE06": ["0", "−1"], "HISS": ["0", "−1"], "TASK": ["0", "−1"], "r²SCAN": ["0", "−1"]}, "passivated": {"HSE06": ["0"], "HISS": ["0"], "r²SCAN": ["0"]}}, "charge_transition_levels_eV": {"bare": {"+1/0": {"HSE06": -0.12, "HISS": -0.05, "TASK": -0.42, "r²SCAN": -0.34}, "0/−1": {"HSE06": 0.79, "HISS": 1.11, "TASK": 0.63, "r²SCAN": 0.56}}, "passivated": "No deep level was found."}, "agreement_of_the_functionals": {"all_give_the_reaction_with_the_elements_one_sign": true, "all_give_one_effect_on_the_gap": true}, "bare_at_mid-gap_in_HSE06": [{"charge": "0", "net_spin_moment_mu_B": 1, "atoms": [{"atom": "Si102", "bonds_angstrom": {"Si94": 2.317, "Si97": 2.336, "Ge91": 2.355}, "bond_angles_degrees": [108.2, 108.4, 113.1], "iao_charge": -0.09, "iao_charge_in_the_clean_stack": 0.02}], "largest_move_of_a_host_atom_angstrom": {"within 5 Å": 0.11, "beyond": 0.06}, "hirshfeld_spins": {"Si102": 0.57}, "hyperfine_couplings_MHz": [{"atom": "Si102", "isotope": "Si-29", "isotropic": -332.4, "principal_values": [-475.3, -261.7, -260.3]}, {"atom": "Si81", "isotope": "Si-29", "isotropic": -33.1, "principal_values": [-42.6, -29.4, -27.5]}, {"atom": "Si86", "isotope": "Si-29", "isotropic": -21.9, "principal_values": [-31.5, -17.6, -16.7]}, {"atom": "Si97", "isotope": "Si-29", "isotropic": -15.6, "principal_values": [-22.4, -13.3, -11.1]}], "localised_orbitals": [{"eV": -0.49, "spin": "up", "filling": 1.0, "share_on_the_near_atoms": 0.43, "largest_shares": {"Si102": 0.21, "Ge91": 0.04, "Si81": 0.04, "Si94": 0.03}}, {"eV": 1.13, "spin": "down", "filling": 0.0, "share_on_the_near_atoms": 0.51, "largest_shares": {"Si102": 0.27}}], "included_correction_for_periodic_images_eV": 0.0}], "passivated_in_HSE06": [{"charge": "0", "net_spin_moment_mu_B": 0, "atoms": [{"atom": "Sb209", "bonds_angstrom": {"Si97": 2.546, "Si94": 2.568, "Ge91": 2.598}, "bond_angles_degrees": [97.7, 98.4, 99.6], "iao_charge": 0.02}], "new_bonds_angstrom": {"Ge91–Sb209": 2.6, "Si94–Sb209": 2.57, "Si97–Sb209": 2.55}, "largest_move_of_a_host_atom_angstrom": {"within 5 Å": 0.12, "beyond": 0.08}, "included_correction_for_periodic_images_eV": 0.0, "near_atoms_angstrom": {"Sb209": [0.0, 0.0, 0.0], "Si97": [1.79, -1.8, 0.15], "Si94": [-1.53, -1.18, -1.69], "Ge91": [1.23, 1.63, -1.6], "O152": [-2.4, 0.69, 1.88], "O191": [-0.33, 2.66, 1.9], "O197": [1.36, -2.64, 1.46], "O108": [3.29, -1.18, 0.11], "Si125": [-1.9, 2.24, 2.08], "O107": [2.0, -2.87, -1.04], "Si101": [-2.61, -2.63, -0.21], "O171": [-3.1, -1.75, 1.07], "Si81": [2.55, 0.23, -2.95], "Si99": [2.8, 2.79, -0.24], "Si86": [-0.29, -2.53, -3.12], "Si123": [-3.61, -0.39, 1.78], "O144": [-1.54, -3.77, 0.29]}}], "charges_tried_and_not_held_with_the_passivant": {"r²SCAN": {"+2": "the charge or a change of bonds went elsewhere in the stack"}}, "run_times": ["r²SCAN relaxation in our DFT code, 10 runs (207 to 208 atoms): 37 to 158 s each on 16 vCPUs (AMD EPYC).", "search of the defect's forms with the learned potential PET-MAD, 2 runs (207 atoms): 171 to 286 s each on 16 vCPUs (AMD EPYC).", "r²SCAN single point with a search for lower states in our DFT code, 4 runs (207 to 208 atoms): 97 to 159 s each on 16 vCPUs (AMD EPYC).", "r²SCAN rough single points on the proposed forms in our DFT code, 4 runs (207 atoms): 13 to 98 s each on 16 vCPUs (AMD EPYC, AMD EPYC 9755).", "HSE06 relaxation in our DFT code, 4 runs (207 to 208 atoms): 185 to 458 s each on 16 vCPUs (AMD EPYC).", "HSE06 single point with a search for lower states in our DFT code, 2 runs (207 to 208 atoms): 31 to 34 s each on one H100.", "HSE06 single point with a search for lower states in our DFT code, 3 runs (207 atoms): 29 to 36 s each on one H200.", "HISS single point with a search for lower states in our DFT code, 4 runs (207 to 208 atoms): 46 to 76 s each on one H200.", "TASK single point with a search for lower states in our DFT code, 4 runs (207 to 208 atoms): 89 to 155 s each on 16 vCPUs (AMD EPYC).", "r²SCAN relaxation in our DFT code, 4 runs (207 atoms): 11 to 16 s each on one H100.", "r²SCAN single point with a search for lower states in our DFT code (207 atoms): 11 s on one H100.", "HSE06 relaxation in our DFT code (207 atoms): 18 s on one H100.", "HISS single point with a search for lower states in our DFT code (207 atoms): 45 s on one H100."]}